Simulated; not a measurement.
{"formula": "CrTeS", "space_group": "P3m1", "property": "plasma frequency and Fermi velocity", "method": {"name": "r²SCAN+rVV10", "program": "The DFT code and BoltzTraP2 26.3.1", "known_error": "In our tests on 28 metals, its plasma frequencies missed the measured ones by 13% in the median and were mostly too high, most of all in the magnets Fe and FeSn, at 1.7 and 2.6 times the measured."}, "notes": ["BoltzTraP2 interpolated the bands from 348 irreducible k-points. The sums over the Fermi surface are at 300 K, without spin–orbit coupling. The plasma frequency is Drude's, unscreened. All electrons are taken to have one mean free path λ, which isn't calculated. Correlations that make electrons heavier are left out.", "These are the figures of the magnetic order that is given, and can change much with that order.", "The remaining notes are on the crystal's structure and ground state.", "Without a U, r²SCAN+rVV10 can turn an insulating sulfide or selenide with moments into a metal, as r²SCAN did GaV₄S₈ in our tests, though most such metals had no gap in HSE06 either.", "r²SCAN+rVV10 can give a metal moments that are too large, or that the real one lacks, and can choose the wrong order.", "r²SCAN's large moments on Cr made several metals' volumes over 5% too large in our tests."], "structure": {"cell": {"a": 3.476, "c": 6.317}, "sites": [["Cr", "1a", 0, 0, 0], ["Te", "1b", "1/3", "2/3", 0.304], ["S", "1c", "2/3", "1/3", 0.8152]], "relaxed_in": "r²SCAN+rVV10", "starting_structure": "a calculated one from the Alexandria database"}, "values": {"plasma_frequency_eV": 3.92, "rms_fermi_velocity_1e5_m_per_s": 5.99, "resistivity_times_mean_free_path_1e-16_ohm_m2": 20.5, "lowest_plasma_frequency_eV": 1.46, "highest_plasma_frequency_eV": 4.69, "resistivity_times_mean_free_path_along_best_axis_1e-16_ohm_m2": 14.5, "resistivity_times_mean_free_path_along_worst_axis_1e-16_ohm_m2": 119, "spin_polarisation_of_current_percent": 5}, "ground_state": {"method": "r²SCAN+rVV10", "program": "dft", "energy_above_hull_meV_per_atom": 114, "magnetic_order": "ferromagnetic"}, "notes_on_the_results": {"notes": ["The plasma frequency is 4.69 eV in the ab plane and 1.46 along c, with a root mean square of 3.92.", "The resistivity times λ is 14.5 × 10⁻¹⁶ Ω m² in the ab plane and 119 along c, with a harmonic mean of 20.5.", "The mean plasma frequency is 2.84 eV for the majority spin and 2.70 eV for the minority spin, which add in squares. In these sums the two spins have 0.26 and 0.10 states per eV and atom, with root-mean-square velocities of 5.15 and 7.69 × 10⁵ m/s. With one relaxation time, the current's spin polarisation is 5%, in favour of the majority spin."]}, "run_times": {"this_property": ["r²SCAN+rVV10 single point with band energies, 3 runs (3 atoms, 3,600 k-points, spin-polarised): from 12 s (bands at 320 k-points) to 20 s (bands at 348 k-points) on 16 vCPUs (AMD EPYC), summing to 46 s.", "BoltzTraP2, band interpolation and Boltzmann transport, 2 runs (3 atoms, 5 bands): 9 s (147 irreducible k-points) and 10 s (348 irreducible k-points) on 4 vCPUs (AMD EPYC).", "Together these used 14 vCPU-minutes."]}}